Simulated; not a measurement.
{"formula": "Ca2Au3Ga5", "space_group": "Ibam", "property": "orbital make-up of the electronic states", "method": {"name": "r²SCAN, with Löwdin's projections of the states", "program": "our DFT code", "known_error": "In our tests on 61 crystals, our DFT code and VASP agreed within 0.05 eV on a centre and 1 point on a share nine times in ten, but another choice of orbitals often changes a share by 10 to 60% of itself, and typically moves a centre by 0.1 eV, or by 0.3 for an early metal's d and 0.7 for a metal's p."}, "notes": ["Our DFT code projects the states on free atoms' orbitals, made orthogonal by Löwdin's method, and our own script averages over energy, so counts and shares are approximate.", "A shell's centre is the mean energy of the middle 80% of its filled states, over all its element's atoms, and its marks are the means around their 10% and 90% points. Its count includes its share of the bonds, so a formally empty shell has one too.", "Energies are from the Fermi level, and states are counted down to −12 eV, or −17 for Ga 4s and Ga 4p. A shell may have gaps between its marks, so its centre is a mean and needn't be a level. Weight in a distant band can pull a mark far out, and the centre too.", "Densities of states are of both spins, and are converged to about 5%, except beside narrow peaks and in dips. Those at the Fermi level are averaged over about 0.1 eV, so beside a steep edge they take in its tail.", "The rest of the states lies in shells that aren't named, such as most elements' outer s, or in no orbital, as between the atoms. Most metals' empty p shells aren't projected on, so their neighbours' counts and shares take in part of that weight.", "The empty d shell of Ca is projected on for the shares, and not for the counts.", "The d shell of Ca is wide enough to take in part of the neighbours' states, so its weight at the Fermi level can be too high.", "These states are calculated without spin–orbit coupling, which would split Au 5d."], "values": {"filled_shells": {"Au 5d": {"electrons_per_atom": 9.6, "centre_eV": -5.25, "lower_mark_eV": -6.4, "upper_mark_eV": -3.8}, "Ga 4s": {"electrons_per_atom": 1.3, "centre_eV": -6.5, "lower_mark_eV": -9.7, "upper_mark_eV": -1.7}, "Ga 4p": {"electrons_per_atom": 2.5, "centre_eV": -3.32, "lower_mark_eV": -7.7, "upper_mark_eV": -0.5}}, "states_at_the_fermi_level_per_eV_per_atom": 0.38, "mean_states_per_eV_per_atom_in_ranges_from_the_fermi_level": {"−1.5 to 0 eV": 0.4, "−0.3 to 0 eV": 0.38, "0 to 0.3 eV": 0.34, "0 to 1.5 eV": 0.3}, "shares_at_the_fermi_level_percent": {"Ga 4p": 56, "Ca 3d": 19, "Au 5d": 8, "Ga 4s": 7, "the rest": 10}, "states_at_the_fermi_level_per_eV_per_atom_of_its_element": {"Ca 3d": 0.35, "Au 5d": 0.1, "Ga 4s": 0.053, "Ga 4p": 0.42}}, "structure": {"cell": {"a": 11.044, "b": 11.96, "c": 6.052}, "sites": [["Ca", "8j", 0.2524, 0.1249, 0], ["Au", "4a", 0, 0, 0.25], ["Au", "8j", 0.1353, 0.3737, 0], ["Ga", "4b", 0.5, 0, 0.25], ["Ga", "8g", 0, 0.2462, 0.25], ["Ga", "8j", 0.138, 0.8763, 0]], "relaxed_in": "r²SCAN", "starting_structure": "a calculated one from the Alexandria database"}, "ground_state": {"method": "r²SCAN", "program": "our DFT code", "energy_above_hull_meV_per_atom": 0, "magnetic_order": "none"}, "notes_on_the_results": {"notes": ["Within 1.5 eV of the Fermi level the density of states, per eV and atom and averaged over about 0.1 eV, is highest (0.45) at −0.75 eV. Within 1.5 eV of the Fermi level it is lowest (0.23) at +1.40 eV."]}, "run_times": {"this_property": ["Our DFT code, r²SCAN single point with density of states, 2 runs (20 atoms, 7×7×7 k-mesh, 12×12×12 k-mesh for the density of states): 87 s to 2.5 min each on 16 vCPUs.", "Of these, the runs added for the analysis of the shells (methods run: r²SCAN) used 40 vCPU-minutes.", "Of these, the runs added for the analysis of the Fermi level (methods run: r²SCAN) used 23 vCPU-minutes.", "A calculation may also rest on runs that weren't added for it."]}}